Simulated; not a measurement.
{"formula": "Cu3NbTe4", "space_group": "P-43m", "property": "Pockels effect", "method": {"name": "r²SCAN perturbation theory for χ⁽²⁾, the Raman tensors and the Born charges, and r²SCAN+rVV10 finite displacements for the vibrations at Γ, in a clamped cell at 0 K and at low optical frequency", "program": "The DFT code, with our own scripts for combining those by Veithen, Gonze and Ghosez's formula", "known_error": "In our tests on three crystals whose gaps in r²SCAN are under 1.5 eV, CdSe's r was 0.9 times the measured one, GaAs's 1.4 times, and CuCl's had the wrong sign."}, "notes": ["r is in Voigt's notation, with x, y and z along a, b and c. Symmetry gives the entries that aren't listed, and all change sign in the inverted crystal.", "Each largest value is over all polarisations of the light and directions of the field. The field's sense, which isn't given, is the one that makes r positive, and its parts' signs follow that.", "A field E changes the refractive index n by −n³rE/2.", "Copper's filled 3d levels lie too high in r²SCAN, which often makes the gap far too narrow, so the electrons' response may be several times too large.", "A direction in square brackets is a lattice vector's.", "The values leave out spin–orbit coupling.", "The remaining notes are on the crystal's structure and ground state.", "r²SCAN+rVV10 puts Cu's and Ag's filled d levels too high, so such a compound's gap is typically 0.6 to 1.1 eV too narrow, and can close."], "structure": {"cell": {"a": 5.906}, "sites": [["Cu", "3c", 0, 0.5, 0.5], ["Nb", "1b", 0.5, 0.5, 0.5], ["Te", "4e", 0.2408, 0.2408, 0.2408]], "relaxed_in": "r²SCAN+rVV10", "starting_structure": "a calculated one from the Materials Project"}, "values": {"largest_r_pm_per_V": 1.43, "largest_n3r_pm_per_V": 41.1, "largest_n3r_over_the_permittivity_along_the_field_pm_per_V": 4.21, "of_the_largest_r": {"light_polarised": "along [111]", "field": "along [111]", "electrons_part_pm_per_V": 1.84, "ions_part_pm_per_V": -0.42, "clamped_permittivity_along_the_field": 9.76, "vibrations_that_give_most": [{"frequency_cm-1": 102, "part_pm_per_V": -0.48, "kinetic_energy": "76% on Te, 12% on Nb and 12% on Cu"}]}, "r_pm_per_V": {"r41": 1.24}, "electrons_parts_pm_per_V": {"r41": 1.6}, "ions_parts_pm_per_V": {"r41": -0.36}, "refractive_index": 3.066}, "ground_state": {"method": "r²SCAN+rVV10", "program": "dft", "energy_above_hull_meV_per_atom": 0, "magnetic_order": "none"}, "notes_on_the_results": {"notes": ["The electrons' response keeps r²SCAN's own gap, which is about 1.1 eV on its k-mesh, though a mesh can miss the band edges. The cell is clamped, as above its acoustic resonances, so the part that a piezoelectric strain adds is left out.", "The product n³r is largest for about the same light and field as r.", "The ratio of n³r to the clamped permittivity along the field is largest for about the same light and field as r."]}, "run_times": {"this_property": ["r²SCAN DFPT Raman tensors and χ⁽²⁾ with their ground state (8 atoms, 4×4×4 k-mesh, 7×7×7 k-mesh for the density and further k-points of its own for the field's response): 54 s on 16 vCPUs (AMD EPYC).", "r²SCAN+rVV10 finite-difference Γ-point phonons with their ground state (8 atoms, 5×5×5 k-mesh): 33 s on 16 vCPUs (AMD EPYC).", "r²SCAN DFPT permittivity and Born charges with their ground state (8 atoms, 5×5×5 k-mesh, further k-points of its own for the field's response): 46 s on 4 vCPUs (AMD EPYC).", "Together these used 26 vCPU-minutes."]}}